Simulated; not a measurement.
{"formula": "Y2NiIrIn4", "space_group": "Amm2", "property": "electric field gradients and quadrupole couplings", "method": {"name": "r²SCAN", "program": "our DFT code", "known_error": "These runs use's own PAW data, which differ from the ground state's."}, "notes": ["The gradients are for atoms at rest. Vzz is the tensor's principal value of largest size. A coupling is the size of eQVzz/h, for the isotope's tabulated quadrupole moment Q (Stone, IAEA, INDC(NDS)-0833, 2021). A site's number counts its element's sites in the structure's order.", "Spin–orbit coupling is left out, which can move the gradients at and beside Ir and In. In our tests it moved some heavy elements' by next to nothing, and Bi's in Bi₂Se₃ by over half."], "caution": "Some of these results are doubtful; see the notes after them.", "values": {"sites": {"Y1": {"Vzz_1e21_V_per_m2": 6.44, "asymmetry": 0.69}, "Y2": {"Vzz_1e21_V_per_m2": -9.37, "asymmetry": 0.86}, "Ni": {"Vzz_1e21_V_per_m2": 1.94, "asymmetry": 0.8, "isotope": "61Ni", "quadrupole_coupling_size_MHz": 7.62, "highest_NQR_line_MHz": 4.19}, "Ir": {"Vzz_1e21_V_per_m2": 6.7, "asymmetry": 0.79, "Vzz_axis": "along a", "isotope": "191Ir", "quadrupole_coupling_size_MHz": 132, "highest_NQR_line_MHz": 72.5}, "In1": {"Vzz_1e21_V_per_m2": 8.66, "asymmetry": 0.35, "isotope": "115In", "quadrupole_coupling_size_MHz": 162, "highest_NQR_line_MHz": 26.7}, "In2": {"Vzz_1e21_V_per_m2": 10.8, "asymmetry": 0.08, "isotope": "115In", "quadrupole_coupling_size_MHz": 201, "highest_NQR_line_MHz": 33.4}}}, "structure": {"cell": {"a": 7.568, "b": 4.323, "c": 10.373}, "sites": [["Y", "2a", 0, 0, 0], ["Y", "2b", 0.5, 0, 0.1394], ["Ni", "2a", 0, 0, 0.2821], ["Ir", "2b", 0.5, 0, 0.852], ["In", "4c", 0.1931, 0, 0.7104], ["In", "4c", 0.2932, 0, 0.4235]], "relaxed_in": "r²SCAN", "starting_structure": "a calculated one from the Open Quantum Materials Database"}, "ground_state": {"method": "r²SCAN", "program": "our DFT code", "energy_above_hull_meV_per_atom": 8, "magnetic_order": "none"}, "notes_on_the_results": {"notes": ["By Löwdin's projections in our DFT code, Ir's d orbitals hold 8.21 electrons, and dxy + dx²−y² − (dxz + dyz)/2 − dz² is +0.09, with z along the axis of Vzz. These counts move charge from anions to cations, so they compare only between sites with like neighbours, and to about 0.03 electron. A positive imbalance makes Vzz more positive, but uneven p orbitals, which aren't counted, often outweigh it.", "The gradient at Ir is less sure than the known error says.", "The gradient at Ni is less sure than the known error says. In our repeats of gradients over 0.3 × 10²¹ V/m² that passed our other checks, our DFT code's and VASP's sizes differed by over a quarter at 17 of 48 sites of Ni, against 4% of the sites of most other elements.", "At Y1, Y2, Ni, In1 and In2, a coarser mesh of k-points may change the gradient by up to a quarter, or by 0.04 × 10²¹ V/m² where it is small.", "Where the asymmetry is near 1, Vzz's sign and axis say little."]}, "run_times": {"this_property": ["Our DFT code, r²SCAN single point with electric field gradients (8 atoms, 2,304 k-points): 4.5 min on 4 vCPUs (Intel Xeon).", "Our DFT code, r²SCAN single point with electric field gradients on a coarser k-mesh as a check (8 atoms, 1,080 k-points): 73 s on 4 vCPUs (Intel Xeon).", "Our DFT code, r²SCAN single point (8 atoms, 540 k-points): 60 s on 4 vCPUs (AMD EPYC).", "Together these used 27 vCPU-minutes."]}}